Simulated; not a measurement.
{"formula": "Tl2WCl2F4", "space_group": "C2/m", "property": "a calculation that gave no result", "of": {"calculation": "magnetocrystalline anisotropy", "settings": {"functional": "r2SCAN", "self-consistent": false}}, "method": {"name": "magnetocrystalline anisotropy, for the crystal as relaxed in r²SCAN+U (U = 3 eV on W)", "program": "dft"}, "notes": ["The remaining notes are on the crystal's structure and ground state.", "The gap in r²SCAN+U may be too narrow, but a U on Mo or W can also open a gap in a crystal that is really a metal.", "The magnetic orders were compared without spin–orbit coupling, which is strong on W, and can change which is lowest.", "r²SCAN+U can choose the wrong magnetic order, or give one to a crystal that really has none."], "caution": "The crystal's structure or ground state is in some doubt; see the notes after the results.", "structure": {"cell": {"a": 11.736, "b": 6.206, "c": 5.237, "beta": 94.13}, "sites": [["Tl", "4i", 0.3548, 0, 0.3389], ["W", "2a", 0, 0, 0], ["Cl", "4i", 0.1866, 0, 0.8192], ["F", "8j", 0.0534, 0.2263, 0.238]], "relaxed_in": "r²SCAN+U (U = 3 eV on W)", "starting_structure": "a calculated one from the Alexandria database"}, "ground_state": {"method": "r²SCAN+U", "program": "dft", "energy_above_hull_meV_per_atom": 0, "magnetic_order": "antiferromagnetic", "kind_of_order_is_decided_in_this_method": false}, "notes_on_the_results": {"notes": ["The anisotropy is not settled, since second variation couldn't be solved, and self-consistent runs alone aren't made for an order of so low a symmetry. The finest k-mesh has 30 points, with a smearing of 0.05 eV.", "The remaining notes are on the crystal's structure and ground state.", "The lowest calculated mixture of competing phases rests on the fitted energy of W, with which that metal's compounds are usually off by 0.1 eV for each of its atoms, and seldom by over 0.3. Alloys and other metal-rich compounds of W are left out in r²SCAN+U, and one of them might lower the mixture.", "The magnetic order is undecided, since the lowest states are too close to rank with confidence.", "The gap depends on the order: in r²SCAN+U and on the same k-points, another state, with a net moment of 2.0 μB per formula unit, has a gap that is 0.10 eV narrower."]}, "run_times": {"this_calculation": ["r²SCAN single point with force-theorem magnetic anisotropy, stopped by an error (18 atoms, 30 k-points, spin-polarised): 18 s on 16 vCPUs (AMD EPYC).", "r²SCAN single point (18 atoms, 30 k-points, spin-polarised): 50 s on 4 vCPUs (Intel Xeon).", "pymatgen, Ewald sums of magnetic dipoles: 1 s on 4 vCPUs (AMD EPYC).", "Together these used 8.2 vCPU-minutes."]}}